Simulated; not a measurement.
{"formula": "Li3Mn2(HP2O7)(P2O7)", "space_group": "P1", "property": "band gap", "method": {"name": "HSE06, without phonons or spin–orbit coupling", "program": "dft"}, "notes": ["Whether the gap is direct is judged in the zone of the magnetic cell, which is twice as large as the crystal's primitive cell and folds its bands.", "Excitations within a partly filled d shell can absorb light far below this gap.", "The remaining notes are on the crystal's structure and ground state.", "r²SCAN+U can choose the wrong magnetic order, or give one to a crystal that really has none."], "values": {"band_gap_eV": 5.44, "gap_type": "indirect", "least_direct_gap_eV": 5.48, "sizes_of_the_largest_moments_within_atomic_spheres_μB": {"Mn": 4.22}}, "structure": {"cell": {"a": 5.009, "b": 4.99, "c": 12.594, "alpha": 85.15, "beta": 83.12, "gamma": 62.66}, "sites": [["Li", "1a", 0, 0, 0], ["Li", "1a", 0.2024, 0.2748, 0.4355], ["Li", "1a", 0.7897, 0.6952, 0.5747], ["Mn", "1a", 0.075, 0.9925, 0.7476], ["Mn", "1a", 0.9148, 0.975, 0.2633], ["H", "1a", 0.5125, 0.9625, 0.007], ["P", "1a", 0.3932, 0.3609, 0.8807], ["P", "1a", 0.4388, 0.3353, 0.6503], ["P", "1a", 0.5527, 0.6354, 0.3591], ["P", "1a", 0.5923, 0.6036, 0.1303], ["O", "1a", 0.2084, 0.337, 0.5826], ["O", "1a", 0.2262, 0.7004, 0.8825], ["O", "1a", 0.2405, 0.9033, 0.3746], ["O", "1a", 0.254, 0.732, 0.1444], ["O", "1a", 0.2853, 0.1986, 0.9686], ["O", "1a", 0.2995, 0.2776, 0.7699], ["O", "1a", 0.4466, 0.6358, 0.6531], ["O", "1a", 0.5457, 0.3346, 0.3565], ["O", "1a", 0.6899, 0.6915, 0.2382], ["O", "1a", 0.7013, 0.7642, 0.0397], ["O", "1a", 0.7331, 0.2345, 0.8663], ["O", "1a", 0.7516, 0.0676, 0.6345], ["O", "1a", 0.7639, 0.2658, 0.1272], ["O", "1a", 0.7849, 0.6365, 0.425]], "relaxed_in": "r²SCAN+U (U = 1.7 eV on Mn)", "starting_structure": "a calculated one from the Alexandria database"}, "ground_state": {"method": "r²SCAN+U", "program": "dft", "energy_above_hull_meV_per_atom": 36, "band_gap_eV": 4.37, "magnetic_order": "antiferromagnetic"}, "notes_on_the_results": {"on_the_method": {"known_error": "We have no test on such salts of divalent manganese, and in our tests on ten ionic halides without moments, to which it gave 4 to 6 eV, HSE06 was 1.1 to 2.6 eV narrower than the measured band gap."}}, "run_times": {"this_property": ["HSE06 single point with band energies (48 atoms, 12 k-points, bands at 4 k-points, spin-polarised): 2.6 min on 16 vCPUs (Intel Xeon)."]}}